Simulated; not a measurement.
{"formula": "Li5La5Si4N12", "space_group": "P-4b2", "property": "orbital make-up of the electronic states", "method": {"name": "r²SCAN, with Löwdin's projections of the states", "program": "our DFT code", "known_error": "In our tests on 61 crystals, our DFT code and VASP agreed within 0.05 eV on a centre and 1 point on a share nine times in ten, but another choice of orbitals often changes a share by 10 to 60% of itself, and typically moves a centre by 0.1 eV, or by 0.3 for an early metal's d and 0.7 for a metal's p."}, "notes": ["Our DFT code projects the states on free atoms' orbitals, made orthogonal by Löwdin's method, and our own script averages over energy, so counts and shares are approximate.", "A shell's centre is the mean energy of the middle 80% of its filled states, over all its element's atoms, and its marks are the means around their 10% and 90% points. Its count includes its share of the bonds, so a formally empty shell has one too.", "What a shell has below the lowest energy that is counted, as in the 2s bands of N, O and F, is left out, so its count can be short.", "Energies are from the valence-band top, and states are counted down to −12 eV. A shell may have gaps between its marks, so its centre is a mean and needn't be a level. Weight in a distant band can pull a mark far out, and the centre too.", "The shares of the highest filled and the lowest empty state are means over any states that are degenerate with them. Those within 0.3 eV can differ, since a flatter band nearby can outweigh that state.", "The rest of the states lies in shells that aren't named, such as most elements' outer s, or in no orbital, as between the atoms. Most metals' empty p shells aren't projected on, so their neighbours' counts and shares take in part of that weight.", "The d shell of La is wide enough to take in part of the neighbours' states, so its weight in the filled states can be too high.", "The f shell of La is empty in the free atom, so its count is mixed in from other states, and its weight in the filled states depends much on the projection.", "r²SCAN puts the empty f levels of La too low, so their share of the lowest empty states can be too high.", "The remaining notes are on the crystal's structure and ground state.", "The gap in r²SCAN is typically 20 to 30% too narrow, by our tests."], "structure": {"cell": {"a": 11.043, "c": 5.586}, "sites": [["Li", "2c", 0, 0.5, 0], ["Li", "8i", 0.1153, 0.293, 0.1443], ["La", "2d", 0, 0.5, 0.5], ["La", "8i", 0.1178, 0.8773, 0.2672], ["Si", "8i", 0.1105, 0.7323, 0.7628], ["N", "4g", 0.2128, 0.7128, 0], ["N", "4h", 0.1722, 0.6722, 0.5], ["N", "8i", 0.0301, 0.3325, 0.8051], ["N", "8i", 0.1062, 0.8909, 0.734]], "relaxed_in": "r²SCAN", "starting_structure": "a calculated one from the Materials Project"}, "values": {"filled_shells": {"La 5d": {"electrons_per_atom": 1.4, "centre_eV": -1.93, "lower_mark_eV": -4.1, "upper_mark_eV": -0.6}, "La 4f": {"electrons_per_atom": 0.2, "centre_eV": -1.15, "lower_mark_eV": -3.5, "upper_mark_eV": -0.2}, "Si 3p": {"electrons_per_atom": 1.1, "centre_eV": -3.89, "lower_mark_eV": -6.5, "upper_mark_eV": -1.9}, "N 2p": {"electrons_per_atom": 4.3, "centre_eV": -1.84, "lower_mark_eV": -4.8, "upper_mark_eV": -0.3}}, "shares_within_0.3_eV_of_the_valence_band_top_percent": {"N 2p": 86, "La 5d": 5, "La 4f": 3, "the rest": 6}, "shares_within_0.3_eV_of_the_conduction_band_bottom_percent": {"La 5d": 70, "N 2p": 11, "La 4f": 10, "Si 3p": 1, "the rest": 7}, "shares_of_the_highest_filled_state_percent": {"N 2p": 84, "La 5d": 3, "La 4f": 2, "Si 3p": 1, "the rest": 9}, "shares_of_the_lowest_empty_state_percent": {"La 5d": 72, "N 2p": 11, "La 4f": 7, "Si 3p": 2, "the rest": 8}}, "ground_state": {"method": "r²SCAN", "program": "our DFT code", "energy_above_hull_meV_per_atom": 0, "magnetic_order": "none"}, "run_times": {"this_property": ["Our DFT code, r²SCAN single point with density of states (52 atoms, 45 k-points, 250-point k-mesh for the density of states): 2.9 min on 16 vCPUs (AMD EPYC)."]}}